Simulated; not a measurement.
{"formula": "Ti5Si3", "space_group": "P6_3/mcm", "property": "the elastic constants, and the bulk, shear and Young's moduli", "method": {"name": "small strains, starting from the crystal as relaxed in r²SCAN", "program": "our DFT code", "run_in": "r²SCAN", "as_run": ["Our DFT code strained the relaxed crystal, in r²SCAN."], "in_general": "The cell is strained slightly along each independent direction, its atoms are relaxed, and the elastic constants are read from the stresses, in the ground state's own method and magnetic order. The moduli are Hill's means for a dense polycrystal at 0 K. They say how a perfect crystal gives at first, and nothing of when it yields or breaks. Our DFT code, VASP or ABINIT gives the forces and stresses, and our own scripts fit the constants to them. Outside our DFT code they also relax the atoms, and they correct VASP's stress for its cutoff."}, "notes": ["Our DFT code strained the relaxed crystal, in r²SCAN."], "structure": {"cell": {"a": 7.445, "c": 5.112}, "sites": [["Ti", "4d", "1/3", "2/3", 0], ["Ti", "6g", 0.2506, 0, 0.25], ["Si", "6g", 0.6081, 0, 0.25]], "relaxed_in": "r²SCAN", "starting_structure": "a measured one from the Crystallography Open Database"}, "values": {"bulk_modulus_in_GPa": 148, "shear_modulus_in_GPa": 103, "Young's_modulus_in_GPa": 250}, "notes_on_the_results": {"notes": ["Elastic constants in GPa (atoms relaxed under strains of about 2%, x along a and y in the plane of a and b): C₁₁ = 301, C₁₂ = 117, C₁₃ = 54.6, C₃₃ = 285, C₄₄ = 102.", "A polycrystal, by Hill's mean: bulk modulus 148 GPa, shear modulus 103 GPa, Young's modulus 250 GPa, Poisson's ratio 0.22."]}, "run_times": {"this_calculation": ["Our DFT code, r²SCAN relaxation in a fixed cell for the elastic constants, 3 runs (16 atoms, 1,053 k-points): from 10 s (4 steps) to 38 s (5 steps) on one H100 GPU, summing to 86 s.", "Our DFT code, r²SCAN relaxation in a fixed cell for the elastic constants (16 atoms, 1,053 k-points, 4 steps): 40 s on 16 vCPUs (AMD EPYC).", "Together these used 11 vCPU-minutes and 86 s of an H100."]}}